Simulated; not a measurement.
{"material": "amorphous SiO₂/largely crystalline HfO₂ with an oxide layer of 50% Ba and 50% Sr", "family": "dipole layers between amorphous silica and largely crystalline hafnia", "design": {"dopant": "Ba", "codopant": "Sr", "share": 50}, "added_cations_1e14_per_cm2": {"Ba": 3.63, "Sr": 3.63}, "method": "Learned potentials made this structure. NEP89 quenched the two films, and PET-MAD relaxed them, and then, with every mass set to 25 u, melted the middle of the stack at 5000 K, held it at 3200 K for 4.5 ps, cooled it to 1400 K in 9 ps and then to 100 K, and relaxed it. r²SCAN at 500 eV (PAW, Γ point, dipole correction) then relaxed it for up to 12 steps, towards 0.12 eV/Å. Atoms tagged 0 stayed where the potentials put them, and those tagged 2 moved as one body. The undoped stacks' and crystalline oxides' values were calculated beforehand in the DFT code, with the same PAW files. A threshold shift is the vacuum step of a blank, which is the same stack with a layer of HfO₂, less this stack's.", "check_against_measurements": "This method missed its check: for six elements, differences between mean shifts were 0.32 V off, where 0.25 was allowed and predicting no change gives 0.44. That supports a large change's direction, and not its size. The other quantities are unchecked. No measured shift was compared for Ba. Measured with Sr alone, in other stacks: the most negative of five caps of unknown dose (Kirsch et al., Applied Physics Letters, 2008), whose shifts were 0.25 to 0.6 V in size (Sivasubramani et al., VLSI Symposium 2007).", "limits": "There is no silicon channel, gate metal or fixed charge, and the layer was put at the interface by hand. The potentials have no explicit long-range electrostatics. PET-MAD's energies favour large dipoles more than r²SCAN's do, so it probably exaggerates differences between layers. The slab's free faces can set its gap. The melt's height is fixed by an assumed volume for each oxide, which the added thickness mostly repeats.", "note": "This is one small glass. Its step scatters from glass to glass by 0.6 to 1.2 V, depending on the layer, so only the mean of many is a prediction. A state's shares are as the DFT code divides it among the atoms, and another division would give other shares.", "zero_of_the_shifts": "The blank only adds HfO₂ to HfO₂, which should shift nothing, yet its vacuum step lies 0.26 ± 0.05 V from that of the stack with no layer, for an unknown cause. So the zero of these shifts is unsure by about that much, and those from the blank were mostly more negative than the measured ones.", "threshold_shift_of_all_cells_V": {"mean": -1.174, "standard_error": 0.09, "cells": 127, "mean_from_the_stack_with_no_layer": -0.912}, "r2SCAN": {"vacuum_step_hafnia_less_silica_eV": -0.141, "slab_gap_eV": 3.8, "highest_filled_state_shares": {"Si": 0.03, "O": 0.95, "Hf": 0.0, "Ba": 0.0, "Sr": 0.03}, "lowest_empty_state_shares": {"Si": 0.26, "O": 0.68, "Hf": 0.0, "Ba": 0.02, "Sr": 0.04}, "threshold_shift_V": -1.099, "largest_force_left_eV_per_angstrom": 0.5, "dopants": {"Ba": {"effective_coordination_number": 5.49, "oxygen_bond_angstrom": 2.706, "share_of_its_oxygens_on_Si": 0.72, "share_of_its_oxygens_on_Hf": 0.61}, "Sr": {"effective_coordination_number": 5.3, "oxygen_bond_angstrom": 2.518, "share_of_its_oxygens_on_Si": 0.73, "share_of_its_oxygens_on_Hf": 0.32}}, "Si_O_Si_bridges": 40, "oxygens_on_one_Si": 16, "O_O_bonds": 0}, "structure_from_the_learned_potentials": {"cell_angstrom": [10.5, 10.5, 29.0], "elements": "Si Si O O O O Si Si O Si Si Si O O Si O O O O O Si Si Si O Si Si O O Si Si O Si O O O O O Si Si O O O O O O O O O O O Si O Si O O O Si O O O Si O O O O O O O O Si Si O O O O O Hf Hf Hf O O O Hf O O O O O Hf O Hf O Hf O O O O Hf O O Hf O Hf Hf Hf O O Hf Hf O Hf O O O O O Hf O O O O O Hf Hf Hf O Hf O Hf O O O O O O Hf O O O O O Hf O Hf O O Ba O O Sr Ba Sr Ba O O Ba O Sr Sr O", "tags": "1110111010001000001010101001111100010000111001100100101001011110011001011121111112121222212121211222122211121122221211122121211222111122222211211111111111111111", "positions_angstrom": [[2.981, 2.435, 15.383], [8.27, 0.948, 9.046], [1.699, 5.621, 9.307], [2.651, 1.291, 7.016], [4.378, 1.084, 10.709], [9.433, 0.305, 9.88], [6.453, 8.014, 11.141], [8.625, 1.405, 5.906], [10.057, 7.686, 12.164], [2.862, 2.906, 6.946], [1.826, 6.92, 8.299], [10.411, 3.842, 5.857], [3.769, 2.702, 19.554], [6.499, 3.457, 7.18], [7.624, 4.631, 7.224], [4.256, 3.054, 6.025], [7.015, 5.874, 6.4], [8.949, 10.359, 5.484], [7.391, 8.368, 12.422], [7.37, 8.236, 5.358], [8.59, 2.592, 15.096], [3.783, 0.12, 7.054], [2.524, 4.262, 9.734], [3.461, 9.398, 6.022], [8.734, 7.543, 13.024], [7.291, 8.768, 8.564], [8.755, 1.414, 7.55], [8.2, 5.986, 13.04], [8.86, 4.523, 12.795], [7.61, 3.882, 10.073], [8.46, 1.059, 14.67], [5.1, 5.142, 11.469], [2.096, 7.242, 5.153], [6.136, 8.044, 7.674], [7.091, 1.838, 5.42], [10.132, 3.109, 15.334], [9.135, 4.276, 6.77], [0.604, 6.722, 5.64], [6.324, 7.329, 6.211], [3.176, 3.6, 8.405], [10.433, 4.443, 13.126], [4.257, 1.971, 14.513], [7.673, 2.338, 9.686], [7.843, 4.937, 8.788], [9.776, 2.42, 5.275], [7.541, 7.853, 9.894], [1.206, 8.129, 9.118], [1.421, 3.504, 6.44], [3.222, 7.095, 7.476], [8.769, 4.298, 11.161], [3.409, 7.758, 5.998], [8.639, 8.682, 7.605], [7.812, 7.894, 15.822], [4.869, 7.239, 5.489], [5.478, 9.196, 10.705], [10.0, 7.893, 5.376], [8.78, 8.806, 5.957], [2.885, 9.426, 11.057], [7.026, 10.352, 8.812], [6.215, 4.196, 10.775], [0.673, 4.164, 14.588], [5.576, 6.696, 11.374], [1.729, 3.196, 10.568], [5.224, 0.85, 6.829], [3.758, 9.966, 8.514], [8.032, 3.518, 13.784], [3.762, 4.923, 10.58], [0.204, 5.249, 5.02], [0.657, 6.54, 7.258], [4.126, 10.088, 10.264], [5.748, 2.313, 6.308], [7.713, 2.902, 16.426], [6.348, 0.755, 18.349], [9.015, 2.515, 20.008], [7.951, 2.507, 23.975], [6.263, 9.497, 20.28], [7.366, 5.994, 18.388], [4.926, 4.314, 19.86], [4.613, 8.098, 16.249], [1.053, 9.533, 20.381], [0.868, 8.186, 18.159], [2.701, 6.011, 23.968], [10.309, 7.863, 19.828], [10.392, 2.509, 23.918], [0.636, 6.006, 20.219], [7.953, 6.005, 23.97], [2.694, 9.51, 23.972], [10.346, 7.762, 21.961], [9.097, 7.758, 23.547], [9.056, 9.607, 20.074], [6.51, 9.506, 22.447], [8.728, 4.554, 18.667], [9.098, 0.756, 23.55], [3.816, 5.941, 19.55], [7.624, 4.253, 22.158], [7.598, 6.382, 16.378], [3.389, 3.396, 16.659], [3.844, 0.758, 23.548], [5.097, 0.756, 21.963], [7.626, 0.754, 22.161], [2.312, 2.286, 18.128], [5.097, 7.756, 21.961], [3.845, 7.759, 23.544], [3.847, 4.258, 23.549], [10.144, 0.827, 19.847], [6.391, 8.465, 15.284], [3.59, 0.573, 18.265], [1.261, 6.011, 22.441], [7.617, 9.566, 18.68], [6.313, 6.05, 20.258], [6.511, 6.005, 22.446], [7.625, 7.758, 22.159], [5.097, 4.257, 21.964], [10.348, 0.758, 21.962], [1.0, 0.653, 18.341], [10.394, 6.01, 23.915], [4.827, 7.731, 19.765], [3.754, 9.448, 20.205], [3.54, 8.14, 17.989], [2.375, 7.762, 22.153], [2.376, 0.761, 22.156], [3.651, 9.031, 14.846], [6.51, 2.504, 22.448], [7.593, 2.529, 18.515], [1.258, 9.511, 22.442], [1.066, 2.424, 20.319], [4.93, 0.775, 19.788], [10.389, 9.511, 23.917], [1.261, 2.51, 22.444], [2.7, 2.51, 23.973], [1.08, 3.894, 18.206], [8.381, 8.954, 16.886], [8.561, 7.397, 19.076], [6.272, 2.512, 20.266], [5.136, 9.506, 23.915], [9.098, 4.255, 23.545], [5.142, 2.506, 23.921], [5.143, 6.01, 23.921], [7.946, 9.507, 23.98], [2.376, 4.26, 22.158], [6.125, 4.259, 18.23], [10.392, 4.112, 19.784], [10.347, 4.256, 21.959], [2.321, 9.556, 18.772], [8.814, 0.814, 18.193], [2.016, 3.24, 14.268], [2.462, 7.635, 13.145], [4.743, 4.692, 12.935], [4.111, 6.342, 15.84], [1.194, 10.493, 9.58], [10.374, 10.406, 16.005], [2.162, 5.945, 17.396], [6.005, 0.127, 13.94], [8.89, 8.028, 14.569], [6.099, 7.879, 18.153], [5.668, 4.428, 15.342], [1.059, 5.538, 15.251], [9.862, 6.703, 9.947], [3.396, 2.633, 12.208], [2.041, 1.384, 16.151]]}, "structure_after_r2SCAN": {"cell_angstrom": [10.5, 10.5, 29.0], "elements": "Si Si O O O O Si Si O Si Si Si O O Si O O O O O Si Si Si O Si Si O O Si Si O Si O O O O O Si Si O O O O O O O O O O O Si O Si O O O Si O O O Si O O O O O O O O Si Si O O O O O Hf Hf Hf O O O Hf O O O O O Hf O Hf O Hf O O O O Hf O O Hf O Hf Hf Hf O O Hf Hf O Hf O O O O O Hf O O O O O Hf Hf Hf O Hf O Hf O O O O O O Hf O O O O O Hf O Hf O O Ba O O Sr Ba Sr Ba O O Ba O Sr Sr O", "tags": "1110111010001000001010101001111100010000111001100100101001011110011001011121111112121222212121211222122211121122221211122121211222111122222211211111111111111111", "positions_angstrom": [[2.97, 2.311, 15.224], [8.245, 0.963, 9.052], [1.661, 5.6, 9.265], [2.651, 1.291, 7.016], [4.843, 1.301, 10.379], [9.386, 0.325, 9.909], [6.328, 8.014, 11.109], [8.625, 1.405, 5.906], [9.848, 7.475, 11.98], [2.862, 2.906, 6.946], [1.826, 6.92, 8.299], [10.411, 3.842, 5.857], [3.829, 2.506, 19.398], [6.499, 3.457, 7.18], [7.624, 4.631, 7.224], [4.256, 3.054, 6.025], [7.015, 5.874, 6.4], [8.949, 10.359, 5.484], [7.265, 8.3, 12.407], [7.37, 8.236, 5.358], [8.568, 2.403, 14.965], [3.783, 0.12, 7.054], [2.483, 4.254, 9.718], [3.461, 9.398, 6.022], [8.597, 7.404, 12.919], [7.291, 8.768, 8.564], [8.755, 1.414, 7.55], [8.032, 5.859, 13.021], [8.805, 4.454, 12.76], [7.565, 3.879, 10.07], [8.446, 0.88, 14.527], [5.023, 5.117, 11.434], [2.096, 7.242, 5.153], [6.136, 8.044, 7.674], [7.091, 1.838, 5.42], [10.106, 2.934, 15.231], [9.135, 4.276, 6.77], [0.604, 6.722, 5.64], [6.324, 7.329, 6.211], [3.176, 3.6, 8.405], [10.374, 4.431, 13.126], [4.241, 1.866, 14.342], [7.648, 2.357, 9.646], [7.843, 4.937, 8.788], [9.776, 2.42, 5.275], [7.455, 7.854, 9.893], [1.245, 8.132, 9.132], [1.421, 3.504, 6.44], [3.222, 7.095, 7.476], [8.755, 4.263, 11.126], [3.409, 7.758, 5.998], [8.639, 8.682, 7.605], [7.86, 7.712, 15.711], [4.869, 7.239, 5.489], [5.344, 9.214, 10.735], [10.0, 7.893, 5.376], [8.78, 8.806, 5.957], [2.91, 10.258, 11.055], [7.026, 10.352, 8.812], [6.185, 4.205, 10.789], [0.636, 4.004, 14.533], [5.469, 6.683, 11.321], [1.689, 3.176, 10.53], [5.224, 0.85, 6.829], [3.758, 9.966, 8.514], [8.013, 3.368, 13.685], [3.722, 4.938, 10.51], [0.204, 5.249, 5.02], [0.657, 6.54, 7.258], [4.239, 10.372, 10.155], [5.748, 2.313, 6.308], [7.697, 2.7, 16.296], [6.388, 0.553, 18.21], [9.076, 2.315, 19.878], [8.03, 2.314, 23.816], [6.323, 9.293, 20.133], [7.427, 5.793, 18.257], [4.987, 4.117, 19.717], [4.674, 7.906, 16.188], [1.122, 9.34, 20.22], [0.914, 8.004, 17.999], [2.78, 5.818, 23.81], [10.369, 7.666, 19.678], [10.471, 2.316, 23.759], [0.714, 5.809, 20.032], [8.032, 5.812, 23.811], [2.773, 9.317, 23.814], [10.425, 7.569, 21.802], [9.176, 7.565, 23.389], [9.124, 9.408, 19.917], [6.589, 9.313, 22.289], [8.763, 4.338, 18.532], [9.177, 0.562, 23.391], [3.872, 5.739, 19.446], [7.702, 4.06, 21.999], [7.659, 6.193, 16.248], [3.408, 3.239, 16.514], [3.923, 0.564, 23.389], [5.175, 0.563, 21.804], [7.704, 0.561, 22.003], [2.351, 2.091, 17.984], [5.176, 7.562, 21.802], [3.923, 7.566, 23.386], [3.926, 4.065, 23.39], [10.205, 0.632, 19.694], [6.433, 8.282, 15.202], [3.639, 0.379, 18.097], [1.34, 5.818, 22.283], [7.672, 9.38, 18.547], [6.374, 5.853, 20.108], [6.59, 5.812, 22.288], [7.703, 7.565, 22.001], [5.175, 4.064, 21.806], [10.427, 0.564, 21.803], [1.05, 0.454, 18.174], [10.472, 5.817, 23.756], [4.887, 7.544, 19.65], [3.812, 9.278, 20.062], [3.592, 7.904, 17.914], [2.453, 7.569, 21.995], [2.455, 0.568, 21.997], [3.714, 8.827, 14.825], [6.589, 2.31, 22.289], [7.65, 2.342, 18.39], [1.337, 9.318, 22.284], [1.135, 2.227, 20.146], [4.974, 0.588, 19.634], [10.467, 9.318, 23.758], [1.34, 2.317, 22.286], [2.778, 2.317, 23.815], [1.087, 3.679, 18.038], [8.452, 8.755, 16.774], [8.63, 7.176, 18.948], [6.336, 2.327, 20.108], [5.214, 9.313, 23.756], [9.177, 4.062, 23.386], [5.22, 2.313, 23.763], [5.222, 5.817, 23.762], [8.025, 9.314, 23.822], [2.454, 4.067, 21.999], [6.158, 4.086, 18.071], [10.438, 3.911, 19.635], [10.426, 4.063, 21.8], [2.376, 9.366, 18.62], [8.855, 0.633, 18.056], [1.986, 3.13, 14.129], [2.729, 6.614, 13.604], [4.577, 4.715, 12.895], [4.092, 6.169, 15.682], [1.139, 10.496, 9.544], [10.391, 10.24, 15.834], [2.189, 5.762, 17.418], [5.949, -0.064, 13.851], [8.907, 7.869, 14.443], [6.152, 7.686, 18.024], [5.685, 4.202, 15.269], [1.124, 5.344, 15.222], [9.809, 6.638, 9.832], [3.348, 2.262, 12.004], [2.043, 1.246, 15.982]]}, "run_times": ["melt and quench of 2 cells with the learned potential PET-MAD, 64 runs (160 atoms): 2,020 to 5,320 s each on 4 vCPUs (AMD EPYC, Intel Xeon).", "r²SCAN relaxation, 127 runs (160 atoms): 115 to 1,219 s each on 16 vCPUs (AMD EPYC, Intel Xeon).", "HSE06 single point, 4 runs (160 atoms): 393 to 486 s each on 16 vCPUs (AMD EPYC)."]}